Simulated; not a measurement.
{"formula": "Sr2Hf3O8", "space_group": "C2/m", "property": "point defect", "of": {"defect": "Tm on Sr's site"}, "method": {"name": "r²SCAN supercell at one k-point, searched from several starting structures in PBEsol, corrected for its size, and set against HSE06's band edges, with the 4f electrons of Tm held in the core, as many as Tm³⁺ has", "program": "VASP 6.6.1, with our DFT code for the band edges and the permittivity, and pydefect 0.10.1 for the correction", "known_error": "This sort of defect wasn't checked systematically, but donors' levels deeper than 0.1 eV were 0.4 eV from measured ones on average, and anion vacancies' 0.6 eV; any level at which the 4f shell of Tm gains or loses an electron is missing, and so is any charge that needs one; formation energies were 0.5 eV off for Schottky and Frenkel pairs, nearly all in halides, and a like calculation of neutral oxygen vacancies was 0.8 eV off."}, "notes": ["Charges from +1 to −1 were calculated, in a supercell of 65 atoms whose images lie 9.9 Å apart. There, at one mean-value k-point, away from Γ, VASP relaxed ten defect structures with PBEsol, and then, with r²SCAN, the best at each charge that the defect held. A relaxation stops, often at its first step in the second functional, once it is predicted to gain under 4 meV more in the first or 8 meV in the second, and that gain is counted. One that runs out of steps may have up to 50 meV left. The size correction (after Kumagai and Oba) uses a static permittivity of 9.4 to 17.6 by axis.", "The remaining notes are on the crystal's structure and ground state.", "The gap in r²SCAN is typically 20 to 30% too narrow, by our tests."], "caution": "Some of these results are doubtful; see the notes after them.", "values": {"host_band_gap_eV": 5.95, "stable_charges": [1, 0], "further_charges_may_be_stable": true, "transition_levels": [{"charges": "+1/0", "above_valence_band_eV": 5.2, "below_conduction_band_eV": 0.75, "kind": "electron localised at the defect"}], "formation_energy_with_fermi_level_at_valence_band_top_eV": {"+1": -3.99, "0": 1.21}, "formation_energy_with_fermi_level_in_mid_gap_eV": -1.02, "growth_for_these_energies": {"favours_the_defect": "most", "chemical_potentials_from_elements_at_0_K_eV": {"Tm": -1.69, "Sr": -1.18}, "in_equilibrium_with": ["the phases into which the crystal would decompose, in its place", "solid HfO₂ from the Materials Project", "solid SrHfO₃ from the Materials Project", "solid Hf₆O (structure by analogy)", "solid Tm₄Hf₃O₁₂ (structure by analogy)"]}, "unpaired_electrons_outside_4f_shells": {"+1": 0, "0": 1}, "capture_of_a_carrier": {"charge_before": 0, "captures": "hole", "zero_phonon_line_eV": 5.2, "relaxation_energy_eV": 1.16, "mean_phonon_energy_meV": 59, "huang_rhys_factor": 19.5, "classical_barrier_to_nonradiative_capture_eV": 3.52, "emission_peak_if_radiative_eV": 4.04, "emission_width_at_300_K_eV": 0.68}}, "structure": {"cell": {"a": 11.859, "b": 6.515, "c": 5.451, "beta": 110.71}, "sites": [["Sr", "4i", 0.2798, 0, 0.8409], ["Hf", "2a", 0, 0, 0], ["Hf", "4h", 0, 0.2629, 0.5], ["O", "4i", 0.0961, 0, 0.4071], ["O", "4i", 0.3969, 0, 0.5445], ["O", "8j", 0.1027, 0.2169, 0.8912]], "relaxed_in": "r²SCAN", "starting_structure": "a calculated one from the Alexandria database"}, "ground_state": {"method": "r²SCAN", "program": "our DFT code", "energy_above_hull_meV_per_atom": 69, "magnetic_order": "none"}, "notes_on_the_results": {"notes": ["Aligned by the mean electrostatic potential, HSE06's valence-band top lies 0.73 eV below r²SCAN's, and its conduction-band bottom 0.37 eV above r²SCAN's, whose gap is 4.86 eV with the supercell's settings. These values leave out spin–orbit coupling, which hardly changes the ground state's gap. Unless it is said below, a deep level stays put while those edges move, so its depth changes by that edge's shift.", "At the level (+1/0) the electron is localised on a pair of Hf that were 3.24 Å apart. Its energy is taken from the orbital that it fills, in the distorted cell with that orbital empty, since r²SCAN would spread it out, and moves with the conduction-band bottom from r²SCAN to HSE06. It isn't known whether the defect can turn negative, since no starting structure put a second electron into the first one's distortion.", "At a charge of +1, it has 6 O at 2.27 to 2.49 Å, where Sr had 6 O at 2.46 to 2.63 Å. At a charge of 0 the defect has the localised electron. It is shared by two Hf, which close from 3.24 to 3.05 Å and hold 35% and 32% of its orbital.", "These energies put the crystal 69 meV per atom above its competing phases of other formulas, so it is taken as level with them, which narrows the chemical potentials' range or fixes them.", "At a charge of 0 the defect can capture a hole from the valence-band top, which frees 5.20 eV. The atoms then move, by 2.7 amu^½ Å in mass-weighted distance, and give 1.16 eV to phonons, so the emission peaks at 4.04 eV. Of that relaxation, 0.39 eV is the correction for the cell's size, mostly for the ions' polarisation beyond it. The motion and its forces are only those within the cell. By the forces that set off that motion, the phonons' mean energy is 59 meV, and so the Huang–Rhys factor is 19. That makes the band 0.62 eV wide at half its height in the cold, and 0.68 eV at 300 K. The two states' parabolas cross 3.5 eV up, which is the classical barrier to capture without light. Any error in HSE06's gap passes into these energies. Stiff modes rule the phonons' mean energy, so the Huang–Rhys factor is a lower bound. This isn't the light of a transition within Tm's own d or f shells, which wasn't calculated. The hole is taken from its band's edge, though by this method it first traps itself in this crystal, by 0.79 eV, which would lower the zero-phonon line by as much. In our tests in GaN, this method's emission peaks were 0.15 to 0.9 eV too low.", "The 4f electrons of Tm are held in the core, so any band edge, level or trapping that they would bring is left out. At a charge of −1 the extra electrons spread widely from each of the search's usual starting structures that settled in PBEsol, whose conduction band lies too low. So four distorted starting structures were relaxed again at a k-point where that band lies 0.18 eV higher. None gave a settled structure with those electrons localised in the gap. A DX centre isn't ruled out.", "By this method an electron also traps itself in the perfect crystal, by 0.34 eV, so no more than the rest of its depth binds it to the defect.", "O₂ is taken as no richer than at 1000 K and 1 bar, and all else is at 0 K. With the Fermi level less than 3.99 eV above the valence-band top its energy is below zero, so it would form until it had pushed the Fermi level back. No growth is in equilibrium with so unstable a crystal. Its own atoms' chemical potentials are on average 0.07 eV higher than those that are used, and one element's may be many times that, which would shift the formation energies, but not the levels.", "Only the nearest neighbours are listed, so longer bonds may be left out. HSE06 often makes so wide a gap too narrow, by a few tenths of an eV or, in the widest, by over 2 eV, so levels may lie further from one edge or both than is given, and one just inside the true gap may be missed. The edges' error also passes into the formation energies of charged states, and of those with a shallow or localised carrier."]}, "run_times": {"this_property": ["Our DFT code, r²SCAN single point (13 atoms, 48 k-points): 8 s on 4 vCPUs (Intel Xeon 6975P-C).", "Our DFT code, HSE06 single point with band energies (13 atoms, 30 k-points, bands at 5 k-points): 40 s on 16 vCPUs (AMD EPYC).", "Our DFT code, r²SCAN single point with band energies (13 atoms, 135 k-points, bands at 4 k-points): 20 s on 4 vCPUs (Intel Xeon 6975P-C).", "Our DFT code, r²SCAN DFPT Γ-point phonons, permittivity and Born charges with their ground state (13 atoms, 48 k-points, further k-points of its own for the field's response): 5 s on one H100 GPU.", "pydefect, finite-size charge corrections, 17 runs: 2 to 4 s each on 4 vCPUs (AMD EPYC), summing to 46 s.", "Its runs, timed or not, include those on the perfect crystal, and any on an element, but not those behind its hull of competing phases."]}}